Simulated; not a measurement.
{"formula": "GaSe2", "space_group": "P-1", "property": "electronic permittivity and Born charges", "method": {"name": "HSE06 perturbation theory, with the ions held, on the structure from r²SCAN+rVV10", "program": "dft", "known_error": "In our tests of HSE06 on 19 crystals without moments, the electronic permittivity was typically 2% from the measured one, and at worst 35% too low."}, "notes": ["The indices and the reflectance, at normal incidence, hold well below the gap and above the vibrations, and the polarisability is by Clausius and Mossotti's relation. A single permittivity is a mean over directions, and the single index and the reflectance follow from the mean electronic permittivity. The principal indices are listed lowest first, and the birefringence is their spread.", "Tensors have x along a and y in the plane of a and b, and a Born tensor is that of the atom at its site's listed position, with a row for each direction of the field. An element's sites are numbered in the structure's order.", "The structure's stability wasn't tested in HSE06."], "caution": "Some of these results are doubtful; see the notes after them.", "structure": {"cell": {"a": 3.828, "b": 6.306, "c": 7.015, "alpha": 109.19, "beta": 90.65, "gamma": 91.36}, "sites": [["Ga", "2i", 0.2298, 0.3238, 0.3395], ["Se", "2i", 0.1189, 0.1734, -0.0078], ["Se", "2i", 0.2711, 0.7396, 0.4638]], "relaxed_in": "r²SCAN+rVV10", "starting_structure": "a calculated one from the Alexandria database"}, "values": {"electronic_permittivity": 5.93, "refractive_index": 2.44, "principal_refractive_indices": [2.221, 2.416, 2.651], "birefringence": 0.43, "reflectance_below_the_gap": 0.175, "electronic_polarisability_Å3_per_formula_unit": 11.9, "electronic_permittivity_tensor": [[6.12, 0.18, 0.52], [0.18, 5.6, 0.85], [0.52, 0.85, 6.08]], "born_charges_e": [{"site": "Ga", "mean": 2.45, "tensor": [[2.95, 0.1, 0.34], [0.07, 1.67, 0.95], [0.19, 0.57, 2.72]]}, {"site": "Se1", "mean": -0.74, "tensor": [[-0.49, -0.06, -0.19], [-0.11, -0.34, -0.43], [-0.13, -0.15, -1.4]]}, {"site": "Se2", "mean": -1.7, "tensor": [[-2.46, -0.04, -0.14], [0.04, -1.33, -0.51], [-0.06, -0.42, -1.33]]}]}, "ground_state": {"method": "r²SCAN+rVV10", "program": "dft", "energy_above_hull_meV_per_atom": 105, "magnetic_order": "none"}, "notes_on_the_results": {"notes": ["Light that passes straight through the layers has indices of 2.406 and 2.650, which differ by 0.244.", "Where the gap without exact exchange is narrow or closed, as it is here, HSE06's electronic permittivity can be far off.", "The remaining notes are on the crystal's structure and ground state.", "At its size, the gap in r²SCAN+rVV10 is typically 20 to 40% too narrow, by our tests, and can be under half the real one."]}, "run_times": {"this_property": ["HSE06 single point (6 atoms, 48 k-points): 10 s on 16 vCPUs (AMD EPYC).", "HSE06 DFPT permittivity and Born charges with their ground state (6 atoms, 48 k-points, further k-points of its own for the field's response): 6.8 min on 16 vCPUs (Intel Xeon).", "Together these used 1.8 vCPU-hours."]}}